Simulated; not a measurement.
{"formula": "Cs2GeSe3", "space_group": "C2/m", "property": "orbital make-up of the electronic states", "method": {"name": "r²SCAN+rVV10, with Löwdin's projections of the states", "program": "our DFT code", "known_error": "In our tests on 61 crystals, our DFT code and VASP agreed within 0.05 eV on a centre and 1 point on a share nine times in ten, but another choice of orbitals often changes a share by 10 to 60% of itself, and typically moves a centre by 0.1 eV, or by 0.3 for an early metal's d and 0.7 for a metal's p."}, "notes": ["Our DFT code projects the states on free atoms' orbitals, made orthogonal by Löwdin's method, and our own script averages over energy, so counts and shares are approximate.", "A shell's centre is the mean energy of the middle 80% of its filled states, over all its element's atoms, and its marks are the means around their 10% and 90% points. Its count includes its share of the bonds, so a formally empty shell has one too.", "Energies are from the valence-band top, and states are counted down to −17 eV. A shell may have gaps between its marks, so its centre is a mean and needn't be a level. Weight in a distant band can pull a mark far out, and the centre too.", "The shares of the highest filled and the lowest empty state are means over any states that are degenerate with them. Those within 0.3 eV can differ, since a flatter band nearby can outweigh that state.", "The rest of the states lies in shells that aren't named, such as most elements' outer s, or in no orbital, as between the atoms. Most metals' empty p shells aren't projected on, so their neighbours' counts and shares take in part of that weight.", "The empty d shell of Cs isn't projected on, so the other atoms' shares take in part of that weight.", "These states are calculated without spin–orbit coupling, which would split Cs 5p and Se 4p.", "The remaining notes are on the crystal's structure and ground state.", "The gap in r²SCAN+rVV10 is typically 20 to 30% too narrow, by our tests."], "caution": "The crystal's structure or ground state is in some doubt; see the notes after the results.", "values": {"filled_shells": {"Cs 5p": {"electrons_per_atom": 6.0, "centre_eV": -7.74, "lower_mark_eV": -8.0, "upper_mark_eV": -7.5}, "Ge 4s": {"electrons_per_atom": 1.3, "centre_eV": -9.09, "lower_mark_eV": -13.8, "upper_mark_eV": -6.5}, "Ge 4p": {"electrons_per_atom": 2.3, "centre_eV": null, "lower_mark_eV": null, "upper_mark_eV": -2.2}, "Se 4p": {"electrons_per_atom": 4.8, "centre_eV": -1.33, "lower_mark_eV": -4.6, "upper_mark_eV": -0.2}}, "shares_within_0.3_eV_of_the_valence_band_top_percent": {"Se 4p": 97, "the rest": 3}, "shares_within_0.3_eV_of_the_conduction_band_bottom_percent": {"Se 4p": 51, "Ge 4s": 28, "Ge 4p": 8, "the rest": 13}, "shares_of_the_highest_filled_state_percent": {"Se 4p": 98, "the rest": 2}, "shares_of_the_lowest_empty_state_percent": {"Se 4p": 44, "Ge 4s": 28, "Ge 4p": 10, "the rest": 19}}, "structure": {"cell": {"a": 14.068, "b": 7.383, "c": 10.244, "beta": 123.53}, "sites": [["Cs", "4i", 0.0847, 0, 0.3615], ["Cs", "4i", 0.2991, 0, 0.1782], ["Ge", "4i", 0.3844, 0, 0.8168], ["Se", "4g", 0, 0.2582, 0], ["Se", "4i", 0.2053, 0, 0.7722], ["Se", "4i", 0.3941, 0, 0.6001]], "relaxed_in": "r²SCAN+rVV10", "starting_structure": "a calculated one from the Materials Project"}, "ground_state": {"method": "r²SCAN+rVV10", "program": "our DFT code", "energy_above_hull_meV_per_atom": 0, "magnetic_order": "none"}, "notes_on_the_results": {"notes": ["Part of Ge 4p lies far down, among the s bands, which pull its lower mark down to −12.1 eV, and can pull its centre too, which comes out at −5.05 eV, so neither is given as a value.", "The highest energy at which Cs 5p holds most of the states is −7.56 eV, and the next band begins 0.25 eV above that.", "The remaining notes are on the crystal's structure and ground state.", "Learned potentials relaxed some other structures of this formula and put them higher, and DFT didn't calculate them, so one may still be lower."]}, "run_times": {"this_property": ["Our DFT code, r²SCAN+rVV10 single point with density of states (12 atoms, 4×4×4 k-mesh, 9×9×9 k-mesh for the density of states): 63 s on 16 vCPUs (AMD EPYC)."]}}